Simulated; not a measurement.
{"formula": "C17H16Br2N2", "space_group": "P2_1", "property": "spin–orbit splittings at the band edges", "method": {"name": "r²SCAN with spin–orbit coupling", "program": "dft", "known_error": "In our tests on 11 semiconductors with no atom heavier than tellurium, r²SCAN's split-off energies were typically 5% under the measured ones (in Carrier and Wei, arXiv:cond-mat/0403409), while its gaps are usually too narrow, and its spin splittings have had only one test against measurement (Sakano et al., arXiv:1205.3005)."}, "notes": ["The bands, and so the gap, were made self-consistent with spin–orbit coupling, with no atom moved.", "Coordinates of k are in the reciprocal axes of the conventional cell.", "The remaining notes are on the crystal's structure and ground state.", "In a crystal of molecules, the gap in r²SCAN+rVV10 was typically 35 to 45% narrower than by G₀W₀ in our tests."], "values": {"r²SCAN_gap_without_the_coupling_eV": 3.44, "r²SCAN_gap_with_the_coupling_eV": 3.43, "valence_top_at": "zone-boundary point k = (0, 0, 0.5)", "conduction_bottom_at": "Γ", "valence_spin_splitting_meV": 0, "valence_spin_splitting_coefficient_α_eV_Å": "under 0.05", "conduction_spin_splitting_meV": 0, "conduction_spin_splitting_coefficient_α_eV_Å": "under 0.05"}, "structure": {"cell": {"a": 7.613, "b": 8.228, "c": 11.872, "beta": 96.67}, "sites": [["C", "2a", 0.0325, 0, 0.4385], ["C", "2a", 0.0078, 0.4632, 0.4531], ["C", "2a", 0.0414, 0.5259, 0.7723], ["C", "2a", 0.0886, 0.4748, 0.6571], ["C", "2a", 0.1262, 0.9804, 0.649], ["C", "2a", 0.1756, 0.4011, 0.4422], ["C", "2a", 0.2534, 0.4031, 0.6468], ["C", "2a", 0.2738, 0.7987, 0.9036], ["C", "2a", 0.2795, 0.3589, 0.8455], ["C", "2a", 0.2935, 0.3688, 0.5372], ["C", "2a", 0.3118, 0.6459, 0.8606], ["C", "2a", 0.3415, 0.5591, 0.1623], ["C", "2a", 0.3863, 0.9303, 0.8996], ["C", "2a", 0.4119, 0.2606, 0.185], ["C", "2a", 0.4549, 0.414, 0.1474], ["C", "2a", 0.4743, 0.6288, 0.8167], ["C", "2a", 0.4767, 0.9688, 0.2336], ["H", "2a", -0.0059, 0.6513, 0.768], ["H", "2a", 0.0637, 0.0125, 0.7243], ["H", "2a", 0.0664, 0.9505, 0.2029], ["H", "2a", 0.1612, 0.0513, 0.4284], ["H", "2a", 0.1958, 0.8652, 0.6671], ["H", "2a", 0.2263, 0.0713, 0.6366], ["H", "2a", 0.1788, 0.2637, 0.8381], ["H", "2a", 0.2128, 0.3738, 0.359], ["H", "2a", 0.202, 0.5269, 0.1571], ["H", "2a", 0.2879, 0.2431, 0.2201], ["H", "2a", 0.3567, 0.6503, 0.0975], ["H", "2a", 0.3498, 0.0463, 0.9331], ["H", "2a", 0.3764, 0.3348, 0.9187], ["H", "2a", 0.3757, 0.9068, 0.1756], ["H", "2a", 0.3814, 0.6152, 0.2449], ["H", "2a", 0.42, 0.9907, 0.3126], ["N", "2a", 0.1918, 0.5137, 0.8615], ["N", "2a", 0.3706, 0.3603, 0.7442], ["Br", "2a", 0.0597, 0.8353, 0.9681], ["Br", "2a", 0.4902, 0.7626, 0.4839]], "relaxed_in": "r²SCAN+rVV10", "starting_structure": "a measured one from the Crystallography Open Database"}, "ground_state": {"method": "r²SCAN+rVV10", "program": "dft", "energy_above_hull_meV_per_atom": 253, "magnetic_order": "none"}, "notes_on_the_results": {"notes": ["Without the coupling, neither edge is a threefold level that lies clear of the other bands, so no split-off energy is given.", "Spins at the valence edge: the band's two branches lie within 1 meV of each other. Near the zone-boundary point k = (0, 0, 0.5) they have no splitting that is linear in k, or one with a coefficient under 0.05 eV Å. The fit gives about 0.021, which is too small to be resolved here.", "Spins at the conduction edge: the band's two branches lie within 1 meV of each other. Near Γ they have no splitting that is linear in k, or one with a coefficient under 0.05 eV Å. The fit gives about 0.016, which is too small to be resolved here."]}, "run_times": {"this_property": ["r²SCAN single point, 2 runs (74 atoms): 13 s (12 k-points) and 33 s (60 k-points) on 16 vCPUs (AMD EPYC).", "r²SCAN single point with band energies, 3 runs (74 atoms, 12 k-points): from 18 s (bands at 10 k-points) to 41 s (bands at 55 k-points) on 16 vCPUs (AMD EPYC), summing to 90 s.", "r²SCAN+SOC single point with band energies (74 atoms, 12 k-points, with a search for the band edges over many further k-points): 3.2 min on 16 vCPUs (AMD EPYC).", "Together these used 88 vCPU-minutes."]}}